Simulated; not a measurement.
{"formula": "MgFeGeO4", "space_group": "Imma", "property": "orbital make-up of the electronic states", "method": {"name": "r²SCAN+U (U = 2.5 eV on Fe), with Löwdin's projections of the states", "program": "our DFT code", "known_error": "In our tests on eleven compounds of Cr to Ni, VASP's U, which acts on other orbitals than our DFT code's, gave the d states 1 to 9 points more of the valence edge, in one made the lowest empty state another band's, and moved the d states' centre up by up to 0.4 eV and the anion's p down by up to 0.6 in the five where those were compared, while another choice of orbitals often changes a share by 10 to 60% of itself."}, "notes": ["Our DFT code projects the states on free atoms' orbitals, made orthogonal by Löwdin's method, and our own script averages over energy, so counts and shares are approximate.", "A shell's centre is the mean energy of the middle 80% of its filled states, over all its element's atoms, and its marks are the means around their 10% and 90% points. Its count includes its share of the bonds, so a formally empty shell has one too.", "What a shell has below the lowest energy that is counted, as in the 2s bands of N, O and F, is left out, so its count can be short.", "Energies are from the valence-band top, and states are counted down to −12 eV, or −17 for Ge 4s. A shell may have gaps between its marks, so its centre is a mean and needn't be a level. Weight in a distant band can pull a mark far out, and the centre too.", "The U lowers the filled states of the shell that it acts on and raises the empty ones, so these figures depend on its size.", "The shares of the highest filled and the lowest empty state are means over any states that are degenerate with them. Those within 0.3 eV can differ, since a flatter band nearby can outweigh that state.", "The remaining notes are on the crystal's structure and ground state.", "In our tests on oxides, the gap in r²SCAN with a U missed measured ones by 0.5 eV on average, and was about as often too wide as too narrow.", "r²SCAN+U can choose the wrong magnetic order, or give one to a crystal that really has none."], "caution": "Some of these results are doubtful; see the notes after them.", "structure": {"cell": {"a": 5.823, "b": 5.966, "c": 8.368}, "sites": [["Mg", "4a", 0, 0, 0], ["Fe", "4c", 0.25, 0.25, 0.25], ["Ge", "4e", 0, 0.25, 0.6248], ["O", "8h", 0, 0.0079, 0.7492], ["O", "8i", 0.2498, 0.25, 0.9971]], "relaxed_in": "r²SCAN+U (U = 2.5 eV on Fe)", "starting_structure": "a calculated one from the Alexandria database"}, "values": {"filled_shells": {"Fe 3d": {"electrons_per_atom": 6.2, "centre_eV": -3.38, "lower_mark_eV": -6.2, "upper_mark_eV": -0.3}, "Ge 4s": {"electrons_per_atom": 0.6, "centre_eV": -9.0, "lower_mark_eV": -9.4, "upper_mark_eV": -6.7}, "Ge 4p": {"electrons_per_atom": 1.0, "centre_eV": -5.99, "lower_mark_eV": -7.0, "upper_mark_eV": -3.6}, "O 2p": {"electrons_per_atom": 5.2, "centre_eV": -4.3, "lower_mark_eV": -7.2, "upper_mark_eV": -2.2}}, "shares_within_0.3_eV_of_the_valence_band_top_percent": {"Fe 3d": 89, "O 2p": 7, "Ge 4s": 1, "Ge 4p": 1, "the rest": 2}, "shares_within_0.3_eV_of_the_conduction_band_bottom_percent": {"Ge 4s": 21, "O 2p": 11, "Fe 3d": 7, "the rest": 60}, "shares_of_the_highest_filled_state_percent": {"Fe 3d": 90, "O 2p": 9, "the rest": 1}, "shares_of_the_lowest_empty_state_percent": {"Ge 4s": 20, "Fe 3d": 8, "O 2p": 8, "the rest": 64}}, "ground_state": {"method": "r²SCAN+U", "program": "our DFT code", "energy_above_hull_meV_per_atom": 0, "magnetic_order": "antiferromagnetic"}, "notes_on_the_results": {"notes": ["The rest of the states lies in shells that aren't named, such as most elements' outer s, or in no orbital, as between the atoms. At the conduction-band bottom it is so large that the named shells are a poor description. Most metals' empty p shells aren't projected on, so their neighbours' counts and shares take in part of that weight.", "The remaining notes are on the crystal's structure and ground state.", "The electrons with a U may settle in several states, and this is the lowest that a search found in this cell."]}, "run_times": {"this_property": ["Our DFT code, r²SCAN+U single point with density of states (28 atoms, 75 k-points, 700-point k-mesh for the density of states, spin-polarised): 1.8 min on 16 vCPUs (AMD EPYC)."]}}